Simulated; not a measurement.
{"formula": "Li2AgSn", "space_group": "F-43m", "property": "surface energy and work function", "of": {"face": "(1 0 0)", "terminations": ["LiSn, with LiAg at 1.64 Å beneath it as cut", "LiAg, with LiSn at 1.64 Å beneath it as cut"]}, "method": {"name": "r²SCAN on a slab", "program": "dft", "known_error": "In our r²SCAN tests, work functions were 0.2 eV too low on average and up to 0.7 (37 faces of 16 crystals), and five elements' mean surface energies within 21% of measurement; compounds' are untested."}, "notes": ["The surface stress is rough: in our test on one face of a metal, it went from 0.8 to 1.9 N/m with the mesh and the thickness.", "The cut breaks 18.7 Li–Ag (2.83 to 3.27 Å), 18.7 Li–Sn (2.83 to 3.27 Å), 9.3 Ag–Sn (2.83 Å) and 9.3 Li–Li (2.83 Å) bonds per nm², for the two new faces together.", "The slab's two sides differ, so its energy and stress are their means, and any pair of numbers is in the order of the terminations.", "The slab is bare and stoichiometric. A learned potential (PET-OMat) chose its cut and starting positions, from which r²SCAN relaxed it, with its middle held. A reconstruction may have been missed, and no other thickness was tried.", "The values leave out spin–orbit coupling."], "structure": {"cell": {"a": 6.543}, "sites": [["Li", "4a", 0, 0, 0], ["Li", "4c", 0.25, 0.25, 0.25], ["Ag", "4b", 0.5, 0.5, 0.5], ["Sn", "4d", 0.75, 0.75, 0.75]], "relaxed_in": "r²SCAN", "starting_structure": "a measured one from the Crystallography Open Database", "slab": {"atoms": 20, "thickness_A": 16.4, "surface_cell": {"a": 4.63, "b": 4.63, "gamma": 90.0}}}, "values": {"mean_surface_energy_J_per_m2": 0.92, "work_function_eV": [4.01, 3.15], "mean_tensile_surface_stress_averaged_over_directions_N_per_m": 0.5, "outer_atoms_move_out_from_slab_middle_A": [{"Sn": -0.05, "Li": 0.13}, {"Li": 0.13, "Ag": -0.2}]}, "ground_state": {"method": "r²SCAN", "program": "dft", "energy_above_hull_meV_per_atom": 0, "magnetic_order": "none"}, "notes_on_the_results": {"notes": ["Another cut of this face gives 0.91 J/m²."]}, "run_times": {"this_property": ["The learned potential PET-OMat, first guess at the structure, which DFT may not use (4 atoms): 8 s on 4 vCPUs (Intel Xeon).", "The learned potential PET-OMat, screening and relaxations of candidate slabs, 3 runs (at most 112 atoms): from 17 s (1 face) to 59 s (8 faces) on 16 vCPUs, summing to 2.2 min.", "r²SCAN relaxation in a fixed cell (16 atoms, 64 k-points, cell with vacuum, 4 steps): 17 s on 4 vCPUs (AMD EPYC 9R45).", "r²SCAN relaxation in a fixed cell, 4 runs (cell with vacuum): from 36 s (32 atoms, 40 k-points, 4 steps) to 81 s (40 atoms, 36 k-points, 4 steps) on 16 vCPUs, summing to 3.6 min.", "r²SCAN single point, 7 runs: from 30 s (16 atoms, 144 k-points, cell with vacuum) to 2.2 min (8 atoms, 1,620 k-points) on 4 vCPUs, summing to 9.7 min.", "r²SCAN single point, 3 runs (cell with vacuum): from 39 s (20 atoms, 144 k-points) to 86 s (40 atoms, 81 k-points) on 16 vCPUs (Intel Xeon), summing to 2.8 min.", "Together these used 3.0 vCPU-hours.", "These runs were for 5 cuts of its faces together."]}}